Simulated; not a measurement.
{"material": "GaN with Gd on 16.7% of the cation sites, as a (0001) film at -2% biaxial strain", "series": ["GaN with 8 X on cation sites, in a cell of 48 formula units, as a film at -2% strain: the element X changes", "GaN with n Gd on cation sites, in a cell of 48 formula units, as a film at -2% strain: the number n changes", "GaN with 8 Gd on cation sites, in a cell of 48 formula units, as a film: the strain changes"], "method": "Plane-wave PAW DFT in our DFT code, with static nuclei, in a neutral periodic cell of 48 formula units, Ga40Gd8N48. Structures were searched with the learned potential PET-MAD, which also proposed the steps, and relaxed on r²SCAN+rVV10's forces at the k-point (¼, ¼, ¼). Values in r²SCAN, PBEsol and LDA are each relaxed again in that functional, on its own lattice, and HSE06's are single points on the r²SCAN+rVV10 structures. Energies, gaps and charges are taken on four k-points that include Γ, after a search for lower electronic states, which also tries spin in the main method, and in the others if the gap is narrow. A gap is between the last filled and the first empty level there, a defect's included. The smooth cutoff is centred at 570 eV, or 510 eV in HSE06. The film is a bulk cell with no surfaces, whose plane is held at this strain from the same composition's stress-free wurtzite phase (positive is tensile). Its height is free. The cations are in one fixed quasi-random arrangement. The 4f shell of Gd is held in the core. Coordinations are Hoppe's effective ones, with their weighted bond lengths. The dopants' and vacancies' sites aren't searched again in the reversed state, so it can differ in energy. Uniform reversal is a climbing elastic band on which the columns of atoms along c are held in step. The atoms are otherwise free. A barrier is its top over the starting state. That top wasn't tested for a second unstable direction, so a lower way may lie beside it. The polarisation is half the charge that a reversal moves along c, by Berry phases. Those phases, and the images' and the reversed state's energies, are at (¼, ¼, ¼). The steepest slope is the field along c at which the band's own path would run downhill throughout. Nothing is relaxed in a field, so it only estimates the intrinsic coercive field. Real films switch by nuclei and moving walls, at lower fields. The free path holds no atoms, and its barrier depends on the cell's size. It was searched with PET-MAD, on which its way between the saddles rests. The other methods have only the saddle that is highest in the main one.", "known_errors": ["The checks against measurements give mean differences, for r²SCAN+rVV10 unless another method is named. Our marks were set beforehand. A value's is in brackets, and changes between compositions or stresses have to be within 50% of their size, with 80% going the right way.", "The polarisation, against the remanent one of AlScN, AlBN, AlYN, AlGdN, GaScN and ZnMgO films: 7% off on 15 values (mark 10%); the changes are 37% off; 6 of 6 go the right way. This met our marks.", "The steepest slope of a uniform reversal's energy against its polarisation, in stress-free cells, against alloy films' coercive fields: 4.0 times as large on 9 values (mark 50%). This missed our marks. In clamped AlScN it's 6 times. Films switch by nuclei and moving walls.", "That slope's relative changes, against those of coercive fields: the changes are 39% off; 12 of 14 go the right way. This met our marks.", "Barriers have no measured values. Other dopants weren't checked, nor the effects of vacancies.", "VASP's r²SCAN+rVV10 differs by 1% on 6 barriers (of 228 meV per formula unit on average).", "In undoped crystals, on 24 barriers (of 409 meV per formula unit on average), the differences from the RPA are 3% for r²SCAN+rVV10, 4% for r²SCAN, 8% for PBEsol, 4% for LDA and 2% for HSE06.", "The free path is searched twice, the second time harder, and the lower sound one is kept. ", "Our DFT code warns that the Berry phases' mesh is coarse, but 2×2×4 k-points changed 7 polarisations by 0.2% at most.", "Another quasi-random arrangement of the dopants changed 12 uniform barriers by 4% on average, and 19 meV per formula unit at most."], "starting_state": {"r²SCAN+rVV10": {"a_A": 3.224, "c_A": 5.349, "c_over_a": 1.659, "mean_u": 0.3745, "least_and_most_buckling_of_a_column_A": [0.35, 0.78], "volume_per_cation_site_A3": 24.08, "by_element": {"Ga": {"coordination": 4.0, "bond_A": 1.944, "bader_charge_e": 1.64}, "Gd": {"coordination": 4.0, "bond_A": 2.226, "bader_charge_e": 1.89}, "N": {"coordination": 3.7, "bond_A": 1.961, "bader_charge_e": -1.68}}, "mean_stress_in_the_plane_GPa": -6.9}, "gap_eV": {"r²SCAN+rVV10": 2.25, "HSE06": 3.13}}, "uniform_reversal": {"by the layered hexagonal structure": {"motion": "Each buckled layer flattens, and buckles the other way.", "barrier_meV_per_formula_unit": {"r²SCAN+rVV10": 537.2, "r²SCAN": 508.1, "PBEsol": 503.1, "LDA": 533.0, "HSE06": 522.9}, "polarisation_uC_per_cm2": {"r²SCAN+rVV10": 130.0, "r²SCAN": 129.2, "PBEsol": 129.7, "LDA": 132.5}, "steepest_slope_as_a_field_there_and_back_MV_per_cm": {"r²SCAN+rVV10": [46.8, 44.2], "r²SCAN": [48.9, 46.2], "PBEsol": [44.5, 43.4], "LDA": [47.9, 47.2]}, "reversed_state's_energy_meV_per_formula_unit": {"r²SCAN+rVV10": 6.2, "r²SCAN": 5.9, "PBEsol": 5.2, "LDA": 5.8}, "r²SCAN+rVV10": {"anions'_mean_travel_against_the_cations_A": 1.343, "effective_charge_of_an_anion_over_that_travel_e": -2.91, "images": {"charge_switched_uC_per_cm2": [0.0, 0.9, 7.7, 28.2, 57.7, 90.9, 125.5, 164.6, 199.2, 230.8, 252.3, 259.0, 260.1], "energy_meV_per_formula_unit": [0.0, 6.3, 46.6, 184.3, 370.6, 499.2, 537.5, 496.6, 370.5, 183.0, 47.5, 12.2, 6.2], "largest_force_left_eV_per_A": 0.08}}, "top": {"r²SCAN+rVV10": {"a_A": 3.224, "c_A": 5.64, "c_over_a": 1.749, "mean_u": 0.4944, "least_and_most_buckling_of_a_column_A": [0.0, 0.04], "volume_per_cation_site_A3": 25.39, "by_element": {"Ga": {"coordination": 3.2, "bond_A": 1.854, "bader_charge_e": 1.63}, "Gd": {"coordination": 4.1, "bond_A": 2.232, "bader_charge_e": 1.92}, "N": {"coordination": 2.8, "bond_A": 1.869, "bader_charge_e": -1.68}}, "mean_stress_in_the_plane_GPa": -15.5}, "gap_eV": {"r²SCAN+rVV10": 1.84, "HSE06": 2.63}}}}, "lowest_free_path_found": {"search": "PET-MAD relaxed 10 paths, towards 1 reversed state. The one that was kept, by its r²SCAN+rVV10 top, began as the route by the layered hexagonal structure, taken by single columns. It has 17 high summits in PET-MAD, of which r²SCAN+rVV10 refined 1.", "barrier_meV_per_formula_unit": {"r²SCAN+rVV10": 96.9, "r²SCAN": 91.0, "PBEsol": 90.9, "LDA": 97.4, "HSE06": 88.4}, "r²SCAN+rVV10": {"barrier_eV_per_cell": 4.65, "barrier_over_the_lowest_uniform_one": 0.18, "columns_at_the_top": {"under a fifth of the way": 14, "on their way": 1, "over four fifths of the way": 9}}, "top": {"r²SCAN+rVV10": {"a_A": 3.224, "c_A": 5.452, "c_over_a": 1.691, "mean_u": 0.4711, "least_and_most_buckling_of_a_column_A": [-0.81, 0.83], "volume_per_cation_site_A3": 24.54, "by_element": {"Ga": {"coordination": 3.9, "bond_A": 1.936, "bader_charge_e": 1.64}, "Gd": {"coordination": 4.0, "bond_A": 2.235, "bader_charge_e": 1.91}, "N": {"coordination": 3.6, "bond_A": 1.951, "bader_charge_e": -1.69}}, "mean_stress_in_the_plane_GPa": -7.7}, "gap_eV": {"r²SCAN+rVV10": 2.02, "HSE06": 2.88}}}, "changes": {"from": "GaN with Gd on 16.7% of the cation sites, as a (0001) film at 0% biaxial strain", "the barrier to uniform reversal by the layered hexagonal structure, in meV per formula unit": {"r²SCAN+rVV10": 77.9, "r²SCAN": 58.0, "PBEsol": 70.7, "LDA": 77.6, "HSE06": 64.4, "methods_agree_on_the_sign": "yes"}, "the barrier on the lowest free path found, in meV per formula unit": {"r²SCAN+rVV10": 3.2, "r²SCAN": 3.1, "PBEsol": 2.8, "LDA": 2.8, "HSE06": 3.2, "methods_agree_on_the_sign": "yes"}, "the polarisation that reverses by the layered hexagonal structure, in μC/cm²": {"r²SCAN+rVV10": 9.1, "r²SCAN": 8.9, "PBEsol": 9.1, "LDA": 9.5, "methods_agree_on_the_sign": "yes"}}, "r²SCAN+rVV10_structure_at_the_top_by_the_layered_hexagonal_structure": {"cell_A": [[9.673, 0.0, 0.0], [0.0, 11.169, 0.0], [0.0, 0.0, 11.281]], "fractional_positions": {"Ga": "0.0003 0.9988 0.9828; 0.1615 0.2446 0.9739; 0.9997 0.1647 0.2335; 0.1799 0.4116 0.2731; 0.9896 0.0011 0.4571; 0.1620 0.2415 0.4649; 0.9872 0.1722 0.7052; 0.1613 0.4037 0.6680; 0.0059 0.4955 0.9485; 0.1449 0.7573 0.9360; 0.0096 0.6898 0.2324; 0.1644 0.9259 0.2071; 0.9970 0.5013 0.4800; 0.1610 0.7541 0.4691; 0.9953 0.6711 0.6879; 0.1536 0.9280 0.7215; 0.3242 0.9996 0.9604; 0.4932 0.2514 0.9755; 0.3262 0.1757 0.2189; 0.5132 0.3954 0.2308; 0.5117 0.2464 0.4789; 0.3254 0.1577 0.7210; 0.3289 0.4866 0.9682; 0.4937 0.7426 0.9473; 0.4901 0.9301 0.2240; 0.5138 0.7511 0.5156; 0.5031 0.9221 0.7231; 0.8396 0.2549 0.9999; 0.6651 0.1585 0.1837; 0.6763 0.0036 0.4781; 0.8290 0.2506 0.4366; 0.6742 0.1627 0.7575; 0.8422 0.4218 0.7241; 0.6656 0.4998 0.9895; 0.8385 0.7367 0.9792; 0.8330 0.9195 0.2395; 0.6862 0.4984 0.4698; 0.8324 0.7517 0.4578; 0.6891 0.6734 0.7260; 0.8355 0.9178 0.7071", "Gd": "0.3390 0.9908 0.4671; 0.5197 0.4081 0.7315; 0.3031 0.6534 0.1843; 0.3534 0.5032 0.4726; 0.3225 0.6643 0.7413; 0.6661 0.9844 0.9705; 0.8648 0.4309 0.2081; 0.6440 0.6751 0.2313", "N": "0.0003 0.0029 0.2321; 0.1577 0.2552 0.2243; 0.9931 0.1665 0.4575; 0.1518 0.4059 0.4682; 0.9888 0.0100 0.7020; 0.1605 0.2428 0.7084; 0.9957 0.1637 0.9756; 0.1649 0.4092 0.9679; 0.0614 0.5352 0.2418; 0.1349 0.7781 0.1491; 0.0009 0.6668 0.4858; 0.1382 0.9118 0.4905; 0.0018 0.4994 0.6808; 0.1348 0.7656 0.7501; 0.9899 0.6554 0.9285; 0.1597 0.9264 0.9326; 0.3244 0.0110 0.2343; 0.4980 0.2395 0.1851; 0.3400 0.1887 0.4477; 0.5450 0.4033 0.5113; 0.3272 0.9956 0.6887; 0.4948 0.2173 0.7617; 0.3275 0.1626 0.9857; 0.4981 0.4186 0.9434; 0.3559 0.4740 0.2624; 0.4554 0.7755 0.2404; 0.3369 0.6993 0.4726; 0.5349 0.9134 0.5260; 0.3237 0.4844 0.6751; 0.5227 0.7502 0.7160; 0.3230 0.6560 0.9529; 0.4670 0.9020 0.9152; 0.6620 0.9914 0.1923; 0.8296 0.2366 0.2159; 0.6697 0.1631 0.4538; 0.8423 0.4171 0.4320; 0.6780 0.9974 0.7520; 0.8235 0.2586 0.7145; 0.6701 0.1815 0.9810; 0.8444 0.4212 0.9958; 0.6520 0.4877 0.1755; 0.8448 0.7538 0.2647; 0.6625 0.6600 0.4540; 0.8272 0.9195 0.4331; 0.7052 0.5204 0.7769; 0.8332 0.7593 0.6658; 0.6597 0.6745 0.9983; 0.8586 0.8950 0.0074"}}, "run_times": ["one route's r²SCAN+rVV10 relaxations and elastic bands in our DFT code, with starts and steps from PET-MAD (96 atoms): 1,882 s on 8 vCPUs (Intel Xeon).", "a search for paths with PET-MAD, and its r²SCAN+rVV10 saddles in our DFT code, 2 runs (96 atoms): 2,702 to 7,587 s each on 16 vCPUs (AMD EPYC, Intel Xeon).", "r²SCAN+rVV10 single points in our DFT code, with a search for lower electronic states and Bader charges (96 atoms): 947 s on 8 vCPUs (Intel Xeon).", "the phases, bands and saddle relaxed again in r²SCAN, in our DFT code, with steps from PET-MAD (96 atoms): 1,958 s on 8 vCPUs (Intel Xeon).", "r²SCAN single points in our DFT code, with a search for lower electronic states (96 atoms): 212 s on 8 vCPUs (AMD EPYC).", "the phases, bands and saddle relaxed again in PBEsol, in our DFT code, with steps from PET-MAD (96 atoms): 1,438 s on 8 vCPUs (Intel Xeon).", "PBEsol single points in our DFT code, with a search for lower electronic states (96 atoms): 1,347 s on 8 vCPUs (Intel Xeon).", "the phases, bands and saddle relaxed again in LDA, in our DFT code, with steps from PET-MAD (96 atoms): 1,669 s on 8 vCPUs (Intel Xeon).", "LDA single points in our DFT code, with a search for lower electronic states (96 atoms): 344 s on 8 vCPUs (Intel Xeon).", "HSE06 single points in our DFT code, with a search for lower electronic states (96 atoms): 32 s on one H100.", "r²SCAN+rVV10 single points in our DFT code, with a search for lower electronic states and Berry phases (96 atoms): 643 s on 8 vCPUs (Intel Xeon).", "r²SCAN single points in our DFT code, with a search for lower electronic states and Berry phases (96 atoms): 908 s on 8 vCPUs (Intel Xeon).", "PBEsol single points in our DFT code, with a search for lower electronic states and Berry phases (96 atoms): 622 s on 8 vCPUs (Intel Xeon).", "LDA single points in our DFT code, with a search for lower electronic states and Berry phases (96 atoms): 592 s on 8 vCPUs (Intel Xeon)."]}